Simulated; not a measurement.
{"formula": "Na2UTe2O10", "space_group": "C2/m", "property": "Seebeck coefficient against doping and temperature", "of": {"carriers": "electrons"}, "method": {"name": "Boltzmann equation at a constant relaxation time, on HSE06's bands with spin–orbit coupling, as our own script fitted them to its levels and r²SCAN's", "program": "The DFT code and BoltzTraP2 26.3.1", "known_error": "In our only tests with gaps over 1 eV in r²SCAN, on three oxides and TiCoSb, whose gaps reach 2.2 eV, it fell short of all 14 measured coefficients, typically by a third."}, "notes": ["BoltzTraP2 interpolated the bands from 77 k-points that symmetry leaves distinct, and misses further points near the edges by about 1 meV.", "Each mass is that of one parabolic band with as many electrons and the same conductivity or Seebeck coefficient.", "The values without an axis are for grains of all orientations side by side. In so low a symmetry the axes are the conductivity's principal ones, which are found anew at each doping and temperature.", "While one sign of carrier conducts, the coefficient depends on how the relaxation time changes with energy, and not on its length. The second set of values has scattering in proportion to the density of states, which in doped crystals missed measurements by more, nearly always falling short, and sometimes had the wrong sign.", "Doping only moves the Fermi level in the static crystal's bands, which is crude at 10²¹ per cm³. Phonon drag and polarons are left out, and whether the crystal can be so doped or so heated isn't calculated.", "The remaining notes are on the crystal's structure and ground state.", "Where empty 5f levels set the gap, that in r²SCAN can be far narrower than a hybrid functional's, and we haven't tested it against measurement.", "With spin–orbit coupling a gap in r²SCAN is usually too narrow, so it needn't be nearer the real one than the gap without."], "caution": "Some of these results are doubtful; see the notes after them.", "structure": {"cell": {"a": 12.559, "b": 3.894, "c": 8.565, "beta": 91.88}, "sites": [["Na", "4i", 0.282, 0, 0.2128], ["U", "2a", 0, 0, 0], ["Te", "4i", 0.4337, 0, 0.6477], ["O", "4i", 0.0486, 0, 0.3109], ["O", "4i", 0.1435, 0, 0.9816], ["O", "4i", 0.2943, 0, 0.693], ["O", "4i", 0.416, 0, 0.422], ["O", "4i", 0.4997, 0, 0.8544]], "relaxed_in": "r²SCAN", "starting_structure": "a calculated one from the Open Quantum Materials Database"}, "values": {"net_doping_per_cm3": [1e+18, 1e+19, 1e+20, 1e+21], "seebeck_coefficient_microvolt_per_K": {"300 K": [-751, -553, -358, -176], "600 K": [-820, -621, -423, -225], "900 K": [-853, -655, -457, -258]}, "seebeck_coefficient_with_scattering_by_density_of_states_microvolt_per_K": {"300 K": [-634, -436, -242, -82], "600 K": [-817, -620, -424, -254], "900 K": [-959, -761, -564, -380]}, "seebeck_coefficient_by_axis_microvolt_per_K": {"best conducting": {"300 K": [-777, -578, -382, -191], "600 K": [-824, -625, -427, -227], "900 K": [-848, -649, -451, -251]}, "second": {"300 K": [-686, -487, -292, -127], "600 K": [-799, -601, -403, -213], "900 K": [-868, -670, -473, -284]}, "third": {"300 K": [-718, -520, -324, -138], "600 K": [-816, -618, -420, -229], "900 K": [-872, -674, -475, -278]}}, "conductivity_over_relaxation_time_1e18_per_ohm_m_s": {"300 K": [0.0025, 0.025, 0.25, 2.0], "600 K": [0.0014, 0.014, 0.14, 1.3], "900 K": [0.0011, 0.011, 0.11, 1.0]}, "conductivity_over_relaxation_time_by_axis_1e18_per_ohm_m_s": {"best conducting": {"300 K": [0.0051, 0.051, 0.5, 4.5], "600 K": [0.0032, 0.032, 0.32, 3.0], "900 K": [0.0024, 0.024, 0.24, 2.3]}, "second": {"300 K": [0.0015, 0.015, 0.14, 0.86], "600 K": [0.00057, 0.0057, 0.056, 0.49], "900 K": [0.00043, 0.0043, 0.043, 0.4]}, "third": {"300 K": [0.001, 0.01, 0.099, 0.7], "600 K": [0.00049, 0.0049, 0.048, 0.43], "900 K": [0.00039, 0.0039, 0.039, 0.37]}}, "fermi_level_above_the_conduction_band_bottom_eV": {"300 K": [-0.16, -0.1, -0.04, 0.02], "600 K": [-0.4, -0.27, -0.16, -0.03], "900 K": [-0.64, -0.46, -0.28, -0.09]}, "conductivity_mass_in_electron_masses": {"300 K": [11, 11, 11, 14], "600 K": [20, 20, 20, 22], "900 K": [26, 26, 26, 28]}, "seebeck_mass_in_electron_masses": {"300 K": [7.4, 7.4, 7.5, 7.7], "600 K": [6.2, 6.2, 6.2, 6.0], "900 K": [5.4, 5.4, 5.4, 5.2]}, "highest_power_factor_over_relaxation_time_1e10_W_per_m_K2_s": {"300 K": 6.3, "600 K": 6.6, "900 K": 6.8}, "doping_at_that_power_factor_per_cm3": {"300 K": 9e+20, "600 K": 1e+21, "900 K": 1e+21}, "seebeck_coefficient_at_that_power_factor_microvolt_per_K": {"300 K": -181, "600 K": -225, "900 K": -258}, "gap_of_these_bands_eV": 3.92}, "ground_state": {"method": "r²SCAN", "program": "dft", "energy_above_hull_meV_per_atom": 28, "magnetic_order": "none"}, "notes_on_the_results": {"notes": ["The electrons are so heavy that they may hop rather than move in bands, which the calculation assumes.", "The bands are r²SCAN's, corrected by a fit to HSE06's own levels at 65 k-points. Near the edges the fit misses a point that is left out of it by about 19 meV, on average.", "The bands have a gap of 3.92 eV, against a gap of 2.19 eV in r²SCAN with spin–orbit coupling. HSE06 places f bands only roughly, so these results would be unreliable if the narrow f bands of U lay near a band edge, which this calculation doesn't tell.", "Within 0.3 eV of their bottom, the conduction bands have minima at Γ (one valley), at the zone-boundary point k = (0.5, 0.5, 0) (one valley, 0.05 eV higher), at Γ (one valley, 0.09 eV higher) and at Γ (one valley, 0.19 eV higher). Here k is in the reciprocal axes of the conventional cell. Near the conduction band's bottom the fit misses one of HSE06's own levels by 96 meV, so a valley there may be only the fit's, and the electrons' masses and coefficients may be well off. Valleys with a barrier of under 15 meV between them count as one.", "The electrons are so heavy that their band is probably the f band of U, so these values are unreliable.", "The highest power factor is sought among the dopings of 10¹⁷ to 10²¹ per cm³ that give the coefficient the carriers' own sign, and leave the Fermi level within 0.5 eV of the gap. At 600 and 900 K it is still rising at one of those limits."]}, "run_times": {"this_property": ["r²SCAN+SOC single point with band energies, 4 runs (15 atoms, 48 k-points): from 7 s (bands at 11 k-points) to 12 s (bands at 58 k-points) on 16 vCPUs (AMD EPYC), summing to 40 s.", "Gaussian-process model of a hybrid's correction to the bands, 5 runs: 1 to 2 s each on 4 vCPUs (AMD EPYC), summing to 8 s.", "HSE06+SOC single point with band energies, 4 runs (15 atoms, 24 k-points, light settings): from 4.7 min (bands at 12 k-points) to 19 min (bands at 18 k-points) on 16 vCPUs, summing to 54 min.", "BoltzTraP2, band interpolation and Boltzmann transport (15 atoms, 14 bands, 77 irreducible k-points): 4 s on 4 vCPUs (AMD EPYC).", "BoltzTraP2, band interpolation and search for valleys (15 atoms, 14 bands, 77 irreducible k-points): 2 s on 4 vCPUs (AMD EPYC).", "Together these used 14 vCPU-hours."]}}